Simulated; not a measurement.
{"formula": "Fe2PdO5", "space_group": "C2/c", "property": "electronic permittivity and Born charges", "method": {"name": "HSE06 perturbation theory, with the ions held, on the structure from r²SCAN+U (U = 2.5 eV on Fe), in its magnetic order", "program": "dft", "known_error": "In our tests of HSE06 on 15 magnetic insulators, beside four in which it gave no value or didn't finish, the electronic permittivity was typically 6% from the measured one, and no crystal's mean error was much over 10%, except in two compounds of Eu, whose values were 20 and 51% too high."}, "notes": ["The indices and the reflectance, at normal incidence, hold well below the gap and above the vibrations, and the polarisability is by Clausius and Mossotti's relation. A single permittivity is a mean over directions, and the single index and the reflectance follow from the mean electronic permittivity. The principal indices are listed lowest first, and the birefringence is their spread.", "Tensors have x along a and y in the plane of a and b, and a Born tensor is that of the atom at its site's listed position, with a row for each direction of the field. An element's sites are numbered in the structure's order.", "The structure's stability wasn't tested in HSE06.", "The remaining notes are on the crystal's structure and ground state.", "In our tests on oxides, the gap in r²SCAN with a U missed measured ones by 0.5 eV on average, and was about as often too wide as too narrow.", "r²SCAN+U can choose the wrong magnetic order, or give one to a crystal that really has none."], "caution": "Some of these results are doubtful; see the notes after them.", "structure": {"cell": {"a": 10.196, "b": 5.107, "c": 6.991, "beta": 111.29}, "sites": [["Fe", "8f", 0.1363, 0.4888, 0.2291], ["Pd", "4a", 0, 0, 0], ["O", "4e", 0, 0.8035, 0.25], ["O", "8f", 0.0824, 0.3408, 0.4529], ["O", "8f", 0.1876, 0.1559, 0.151]], "relaxed_in": "r²SCAN+U (U = 2.5 eV on Fe)", "starting_structure": "a calculated one from the Open Quantum Materials Database"}, "values": {"electronic_permittivity": 7.55, "refractive_index": 2.75, "principal_refractive_indices": [2.64, 2.751, 2.85], "birefringence": 0.21, "reflectance_below_the_gap": 0.218, "electronic_polarisability_Å3_per_formula_unit": 13.9, "electronic_permittivity_tensor": [[6.97, 0, -0.03], [0, 8.12, 0], [-0.03, 0, 7.57]], "born_charges_e": [{"site": "Fe", "mean": 4.13, "tensor": [[4.03, 0.7, 0.29], [0.26, 4.63, -0.48], [0.02, 0.4, 3.72]]}, {"site": "Pd", "mean": 3.45, "tensor": [[3.23, 0.7, 0.05], [0.2, 3.42, -0.41], [0.23, -0.83, 3.7]]}, {"site": "O1", "mean": -2.15, "tensor": [[-1.54, 0, 1.06], [0, -2.02, 0], [1.18, 0, -2.88]]}, {"site": "O2", "mean": -2.41, "tensor": [[-1.9, -0.75, 0.32], [-0.83, -2.91, 0.26], [0.35, 0.35, -2.43]]}, {"site": "O3", "mean": -2.37, "tensor": [[-2.98, 0.42, -1.16], [0.33, -2.43, -0.33], [-1.07, -0.42, -1.7]]}]}, "ground_state": {"method": "r²SCAN+U", "program": "dft", "energy_above_hull_meV_per_atom": 4, "magnetic_order": "antiferromagnetic"}, "notes_on_the_results": {"notes": ["Where the gap without exact exchange is narrow or closed, as it is here, HSE06's electronic permittivity can be far off."]}, "run_times": {"this_property": ["HSE06 single point (32 atoms, 36 k-points, spin-polarised): 3.4 min on 16 vCPUs (Intel Xeon).", "HSE06 DFPT permittivity and Born charges with their ground state (32 atoms, 36 k-points, further k-points of its own for the field's response, spin-polarised): 30 min on 32 vCPUs (Intel Xeon).", "Together these used 17 vCPU-hours."]}}